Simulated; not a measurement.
{"formula": "Sc2CrZnC", "space_group": "P4/mmm", "property": "relaxed structure and formation energy", "method": {"name": "r²SCAN", "program": "dft", "known_error": "On magnetic metals in our tests, it missed measured formation enthalpies by 0.08 eV per atom and volumes by 2% on average. Its competing phases and elements may have used any of our builds. Put on one zero, their energies agreed within 0.13 meV per atom in nine of ten, but about one magnetic run in fifty ended in another state."}, "notes": ["A learned potential took the relaxation's first steps, and DFT finished it. No distortion of lower symmetry was looked for, except any that an order of spins or orbitals brings, so the crystal may be unstable against one.", "The hull is built from a list of measured and predicted phases of these elements, in the same method. Most of those were relaxed by a learned potential and then loosely by DFT, which in a few left the potential's cell as it was.", "In our tests the cohesive energies of 22 transition metals missed by 0.4 eV per atom on average, and a compound carries its elements' errors in proportion.", "The states at the Fermi level are averaged over about 0.1 eV.", "Our list of phases has no other structure of this formula, so none was compared.", "r²SCAN puts the magnetic metals Cr, Fe and Co too low in energy beside many of their compounds, so one that has been made can seem unstable, most of all where that element is among its competing phases. In our tests, the formation energies of CoSb, Co₂P, Zr₂Co, HfCo₂, FeGe, FeSi and Cr₃Si lay about 0.1 to 0.2 eV per atom above measured ones, but those of Pt's alloys with Cr or Fe (CrPt₃, FePt, FePt₃ and Fe₃Pt) lay about as far below.", "r²SCAN can give a metal moments that are too large, or that the real one lacks, and can choose the wrong order."], "values": {"formation_energy_eV_per_atom": -0.403, "energy_above_hull_meV_per_atom": 66, "cohesive_energy_eV_per_atom": 4.53, "band_gap_eV": 0.0, "states_at_fermi_level_per_eV_per_atom": 0.41, "unenhanced_sommerfeld_coefficient_mJ_per_K2_per_mol_of_atoms": 0.97, "density_g_per_cm3": 4.53, "volume_Å3_per_atom": 16.06, "magnetic_order": "ferromagnetic", "kind_of_order_is_decided_in_this_method": true, "net_moment_μB_per_formula_unit": 2.25, "dimensions_of_bonding": 3, "is_polar": false, "nearest_neighbours_Å": {"Cr–C": 1.94, "Sc–C": 2.28, "Sc–Zn": 2.99}, "neighbours": {"Sc": "2 C at 2.28 Å (180° apart), 4 Cr at 2.99 Å, 4 Zn at 2.99 Å and 4 Sc at 3.22 Å", "Cr": "2 C at 1.94 Å (180° apart), 8 Sc at 2.99 Å and 4 Zn at 3.22 Å", "Zn": "8 Sc at 2.99 Å and 4 Cr at 3.22 Å [cuboctahedron]", "C": "2 Cr at 1.94 Å (180° apart) and 4 Sc at 2.28 Å [CCr₂Sc₄ octahedron]"}, "shortest_distances_of_other_pairs_Å": {"Cr–Cr": 3.87, "Zn–Zn": 3.87}, "lowest_mixture_of_other_formulas": [{"formula": "Sc3Zn3C", "space_group": "Fd-3m", "share_of_atoms": 0.467, "formation_energy_eV_per_atom": -0.561, "structure_is_from": "Alexandria"}, {"formula": "Sc4C3", "space_group": "I-43d", "share_of_atoms": 0.233, "formation_energy_eV_per_atom": -0.641, "structure_is_from": "the Materials Project"}, {"formula": "Cr", "share_of_atoms": 0.2}, {"formula": "Sc2C", "space_group": "R-3m", "share_of_atoms": 0.1, "formation_energy_eV_per_atom": -0.579, "structure_is_by_analogy": true}], "energy_above_that_mixture_meV_per_atom": 66}, "structure": {"cell": {"a": 4.556, "c": 3.87}, "sites": [["Sc", "2e", 0, 0.5, 0.5], ["Cr", "1a", 0, 0, 0], ["Zn", "1c", 0.5, 0.5, 0], ["C", "1b", 0, 0, 0.5]], "relaxed_in": "r²SCAN", "before_relaxation": {"source": "a calculated one from the Alexandria database", "space_group": "P4/mmm", "cell": {"a": 4.547, "c": 3.86}, "sites": [["Sc", "2e", 0, 0.5, 0.5], ["Cr", "1a", 0, 0, 0], ["Zn", "1c", 0.5, 0.5, 0], ["C", "1b", 0, 0, 0.5]]}}, "notes_on_the_results": {"notes": ["The formation energy is relative to hcp Sc (ferromagnetic in r²SCAN, unlike the real metal; the moments lower that metal by about 40 meV per Sc atom), antiferromagnetic bcc Cr, hcp Zn and graphite."]}, "run_times": {"relaxation_and_ground_state": ["The learned potential PET-OMat, first guess at the structure, which DFT may not use (5 atoms): 12 s on 4 vCPUs (AMD EPYC).", "r²SCAN single point, 13 runs: from 5 s (5 atoms, 108 k-points, spin-polarised) to 16 s (5 atoms, 1,134 k-points, spin-polarised) on 4 vCPUs (AMD EPYC), summing to 2.2 min.", "r²SCAN single point, 4 runs (spin-polarised): from 9 s (10 atoms, 576 k-points) to 25 s (20 atoms, 288 k-points) on 16 vCPUs (AMD EPYC), summing to 59 s.", "r²SCAN relaxation (5 atoms, 448 k-points, spin-polarised, 5 steps): 14 s on 4 vCPUs (AMD EPYC).", "r²SCAN relaxation, 4 runs (spin-polarised): from 14 s (10 atoms, 250 k-points, 5 steps) to 33 s (20 atoms, 128 k-points, 5 steps) on 16 vCPUs (AMD EPYC), summing to 75 s.", "r²SCAN single point with band energies (5 atoms, 1,152 k-points, bands at 237 k-points, spin-polarised): 9 s on 16 vCPUs (AMD EPYC).", "Together these used 49 vCPU-minutes."]}}